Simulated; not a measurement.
{"formula": "Na2NiGaF7", "space_group": "Imma", "property": "effective masses", "method": {"name": "r²SCAN+U without spin–orbit coupling or phonons, as the bare bands' conductivity masses, averaged over each edge's carriers at 300 K", "program": "The DFT code and BoltzTraP2 26.3.1"}, "notes": ["A carrier's mass is the harmonic mean over directions.", "The distance to the next band is the least at one k-point, among the states within 0.1 eV of the edge.", "The moments are held in their order, which a real crystal may have lost at 300 K. Another order, even of nearly the same energy, can halve or double a heavy mass.", "Values are capped at 50 mₑ. A heavier mass is only rough, and the interpolation's noise can make it far too light.", "These masses can depend strongly on the U, and with the same U two codes differed by a quarter in one of our tests. Real carriers in such a crystal may hop as small polarons, which are left out.", "The remaining notes are on the crystal's structure and ground state.", "In our tests on five chlorides and bromides, the gap in r²SCAN with a U was up to 1.5 eV too narrow. We have tested no fluoride, whose gap may be several eV too narrow.", "r²SCAN+U can choose the wrong magnetic order, or give one to a crystal that really has none."], "caution": "Some of these results are doubtful; see the notes after them.", "values": {"electron_mass_mₑ": 0.58, "electron_masses_by_direction_mₑ": {"along b": 0.55, "along c": 0.58, "along a": 0.61}, "electron_density_of_states_mass_mₑ": 0.56, "effective_density_of_conduction_states_at_300_K_per_cm3": 1.1e+19, "conduction_bottom_at": "Γ", "distance_to_the_next_conduction_band_of_its_spin_eV": 0.22, "hole_mass_mₑ": 5.0, "hole_masses_by_direction_mₑ": {"along a": 1.8, "along c": 46, "along b": "over 50"}, "hole_density_of_states_mass_mₑ": 8.9, "effective_density_of_valence_states_at_300_K_per_cm3": 6.7e+20, "valence_top_at": "Γ", "distance_to_the_next_valence_band_of_its_spin_eV": 0.16}, "structure": {"cell": {"a": 7.131, "b": 10.194, "c": 7.409}, "sites": [["Na", "4a", 0, 0, 0], ["Na", "4c", 0.25, 0.25, 0.25], ["Ni", "4d", 0.25, 0.25, 0.75], ["Ga", "4b", 0, 0, 0.5], ["F", "4e", 0, 0.25, 0.8609], ["F", "8h", 0, 0.0881, 0.2721], ["F", "16j", 0.196, 0.115, 0.563]], "relaxed_in": "r²SCAN+U (U = 2.4 eV on Ni)", "starting_structure": "a calculated one from the Materials Project"}, "ground_state": {"method": "r²SCAN+U", "program": "dft", "energy_above_hull_meV_per_atom": 3, "magnetic_order": "antiferromagnetic"}, "notes_on_the_results": {"notes": ["Holes, whose edge lies at Γ: 1.75 mₑ along a, 45.5 along c and 100 along b, with a harmonic mean of 4.97. Their density-of-states mass, with all bands and valleys, is 8.90 mₑ. At the edge's own wavevector, the next band of its spin lies 0.24 eV lower. Among the states within 0.1 eV of the edge, that vertical distance falls to about 0.16 eV."], "on_the_method": {"known_error": "We have no test on magnets or on bands as narrow as its holes', whose masses depend strongly on the functional and the U, and whose real carriers often hop as small polarons."}}, "run_times": {"this_property": ["r²SCAN+U single point with band energies, 5 runs (22 atoms, 144 k-points, spin-polarised): from 24 s (bands at 60 k-points) to 72 s (bands at 320 k-points) on 16 vCPUs (AMD EPYC), summing to 4.3 min.", "BoltzTraP2, band interpolation and Boltzmann transport (22 atoms, 12 bands, 575 irreducible k-points): 6 s on 4 vCPUs (AMD EPYC).", "Together these used 70 vCPU-minutes."]}}